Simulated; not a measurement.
{"formula": "Bi2ZnCoO6", "space_group": "R3", "property": "orbital make-up of the electronic states", "method": {"name": "r²SCAN+U (U = 2.3 eV on Co), with Löwdin's projections of the states", "program": "our DFT code", "known_error": "In our tests on eleven compounds of Cr to Ni, VASP's U, which acts on other orbitals than our DFT code's, gave the d states 1 to 9 points more of the valence edge, in one made the lowest empty state another band's, and moved the d states' centre up by up to 0.4 eV and the anion's p down by up to 0.6 in the five where those were compared, while another choice of orbitals often changes a share by 10 to 60% of itself."}, "notes": ["Our DFT code projects the states on free atoms' orbitals, made orthogonal by Löwdin's method, and our own script averages over energy, so counts and shares are approximate.", "A shell's centre is the mean energy of the middle 80% of its filled states, over all its element's atoms, and its marks are the means around their 10% and 90% points. Its count includes its share of the bonds, so a formally empty shell has one too.", "What a shell has below the lowest energy that is counted, as in the 2s bands of N, O and F, is left out, so its count can be short.", "In our tests against measurement (in arXiv:1505.05245 and arXiv:2007.11150), r²SCAN put the d states of Zn and Cd 1.6 to 3.2 eV too high.", "Energies are from the valence-band top, and states are counted down to −12 eV, or −17 for Bi 6s and Zn 3d. A shell may have gaps between its marks, so its centre is a mean and needn't be a level. Weight in a distant band can pull a mark far out, and the centre too.", "The U lowers the filled states of the shell that it acts on and raises the empty ones, so these figures depend on its size.", "The shares of the highest filled and the lowest empty state are means over any states that are degenerate with them. Those within 0.3 eV can differ, since a flatter band nearby can outweigh that state.", "The rest of the states lies in shells that aren't named, such as most elements' outer s, or in no orbital, as between the atoms. Most metals' empty p shells aren't projected on, so their neighbours' counts and shares take in part of that weight.", "These states are calculated without spin–orbit coupling, which would split Bi 6p.", "The remaining notes are on the crystal's structure and ground state.", "r²SCAN+U can choose the wrong magnetic order, or give one to a crystal that really has none."], "caution": "The crystal's structure or ground state is in some doubt; see the notes after the results.", "structure": {"cell": {"a": 5.473, "c": 13.743}, "sites": [["Bi", "3a", 0, 0, 0], ["Bi", "3a", 0, 0, 0.4871], ["Zn", "3a", 0, 0, 0.222], ["Co", "3a", 0, 0, 0.707], ["O", "9b", -0.0025, 0.4235, 0.4464], ["O", "9b", 0.091, 0.7245, 0.2866]], "relaxed_in": "r²SCAN+U (U = 2.3 eV on Co)", "starting_structure": "a calculated one from the Alexandria database"}, "values": {"filled_shells": {"Bi 6s": {"electrons_per_atom": 1.7, "centre_eV": -8.61, "lower_mark_eV": -10.2, "upper_mark_eV": -1.1}, "Bi 6p": {"electrons_per_atom": 1.3, "centre_eV": -4.05, "lower_mark_eV": -6.1, "upper_mark_eV": -1.5}, "Zn 3d": {"electrons_per_atom": 9.9, "centre_eV": -5.15, "lower_mark_eV": -6.1, "upper_mark_eV": -3.0}, "Co 3d": {"electrons_per_atom": 7.1, "centre_eV": -2.59, "lower_mark_eV": -5.2, "upper_mark_eV": -0.8}, "O 2p": {"electrons_per_atom": 5.0, "centre_eV": -3.14, "lower_mark_eV": -6.1, "upper_mark_eV": -0.8}}, "shares_within_0.3_eV_of_the_valence_band_top_percent": {"O 2p": 68, "Co 3d": 13, "Bi 6s": 13, "Bi 6p": 3, "Zn 3d": 1, "the rest": 2}, "shares_within_0.3_eV_of_the_conduction_band_bottom_percent": {"O 2p": 65, "Bi 6s": 16, "Co 3d": 11, "Bi 6p": 4, "Zn 3d": 1, "the rest": 3}, "shares_of_the_highest_filled_state_percent": {"O 2p": 68, "Co 3d": 14, "Bi 6s": 13, "Bi 6p": 2, "Zn 3d": 1, "the rest": 2}, "shares_of_the_lowest_empty_state_percent": {"O 2p": 64, "Bi 6s": 13, "Co 3d": 11, "Bi 6p": 7, "the rest": 5}}, "ground_state": {"method": "r²SCAN+U", "program": "our DFT code", "energy_above_hull_meV_per_atom": 114, "magnetic_order": "antiferromagnetic"}, "notes_on_the_results": {"notes": ["The remaining notes are on the crystal's structure and ground state.", "Where a spin is spread over several atoms, as here, the gap in r²SCAN+U was mostly from a tenth to nearly all of HSE06's in our tests."]}, "run_times": {"this_property": ["Our DFT code, r²SCAN+U single point with density of states (20 atoms, 6×6×6 k-mesh, 12×12×12 k-mesh for the density of states, spin-polarised): 2.1 min on 16 vCPUs (AMD EPYC)."]}}